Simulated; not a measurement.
{"formula": "Pt2NiGa", "space_group": "P4/mmm", "property": "relaxed structure and formation energy", "method": {"name": "r²SCAN", "program": "our DFT code", "known_error": "On magnetic metals in our tests, it missed measured formation enthalpies by 0.08 eV per atom and volumes by 2% on average. Its competing phases and elements may have used any of our builds. Put on one zero, their energies agreed within 0.13 meV per atom in nine of ten, but about one magnetic run in fifty ended in another state."}, "notes": ["A learned potential took the relaxation's first steps, and DFT finished it. No distortion of lower symmetry was looked for, except any that an order of spins or orbitals brings, so the crystal may be unstable against one.", "The values with spin–orbit coupling rest on a further run, with no atom moved and the spins started along c. All the others leave it out. In our tests on six compounds, our DFT code and VASP differed by 0.01 eV per atom on average in the coupling's effect on the formation energy.", "The hull is built from a list of measured and predicted phases of these elements, in the same method. Most of those were relaxed by a learned potential and then loosely by DFT, which in a few left the potential's cell as it was.", "In our tests the cohesive energies of 22 transition metals missed by 0.4 eV per atom on average, and a compound carries its elements' errors in proportion.", "The states at the Fermi level are averaged over about 0.1 eV.", "The formation energy is relative to fcc Pt, ferromagnetic fcc Ni and α-Ga.", "r²SCAN can give a metal moments that are too large, or that the real one lacks, and can choose the wrong order."], "values": {"formation_energy_eV_per_atom": -0.468, "energy_above_hull_meV_per_atom": 0, "cohesive_energy_eV_per_atom": 5.18, "band_gap_eV": 0.0, "states_at_fermi_level_per_eV_per_atom": 0.43, "unenhanced_sommerfeld_coefficient_mJ_per_K2_per_mol_of_atoms": 1.0, "density_g_per_cm3": 15.66, "volume_Å3_per_atom": 13.75, "magnetic_order": "ferromagnetic", "kind_of_order_is_decided_in_this_method": true, "net_moment_μB_per_formula_unit": 0.89, "formation_energy_with_spin_orbit_eV_per_atom": -0.447, "band_gap_with_spin_orbit_eV": 0.0, "states_at_fermi_level_with_spin_orbit_per_eV_per_atom": 0.46, "dimensions_of_bonding": 3, "is_polar": false, "nearest_neighbours_Å": {"Pt–Ga": 2.66, "Pt–Ni": 2.66}, "neighbours": {"Pt": "4 Ni at 2.66 Å, 4 Ga at 2.66 Å and 4 Pt at 2.76 Å [cuboctahedron]", "Ni": "8 Pt at 2.66 Å and 4 Ga at 2.76 Å [cuboctahedron]", "Ga": "8 Pt at 2.66 Å and 4 Ni at 2.76 Å [cuboctahedron]"}, "shortest_distances_of_other_pairs_Å": {"Ni–Ni": 3.62, "Ga–Ga": 3.62}, "lowest_mixture_of_other_formulas": [{"formula": "Pt2Ga", "space_group": "Pnma", "share_of_atoms": 0.429, "formation_energy_eV_per_atom": -0.576, "structure_is_by_analogy": true}, {"formula": "Ni3Pt4Ga", "space_group": "I4/mmm", "share_of_atoms": 0.286, "formation_energy_eV_per_atom": -0.295, "structure_is_from": "Alexandria"}, {"formula": "Ni2PtGa", "space_group": "P4/mmm", "share_of_atoms": 0.286, "formation_energy_eV_per_atom": -0.391, "structure_is_from": "the Materials Project"}], "energy_above_that_mixture_meV_per_atom": -25}, "structure": {"cell": {"a": 3.897, "c": 3.622}, "sites": [["Pt", "2e", 0, 0.5, 0.5], ["Ni", "1a", 0, 0, 0], ["Ga", "1c", 0.5, 0.5, 0]], "relaxed_in": "r²SCAN", "before_relaxation": {"source": "a calculated one from the Open Quantum Materials Database", "space_group": "P4/mmm", "cell": {"a": 3.931, "c": 3.672}, "sites": [["Pt", "2e", 0, 0.5, 0.5], ["Ni", "1a", 0, 0, 0], ["Ga", "1c", 0.5, 0.5, 0]]}}, "notes_on_the_results": {"notes": ["Another structure of this formula, one built by analogy in space group Fm-3m, lies 79 meV per atom above the crystal.", "The relaxed crystal is itself among the listed phases, one from OQMD."]}, "run_times": {"relaxation_and_ground_state": ["The learned potential PET-OMat, first guess at the structure, which DFT may not use (4 atoms): 11 s on 4 vCPUs (Intel Xeon).", "Our DFT code, r²SCAN single point, 14 runs: from 4 s (4 atoms, 588 k-points, light settings) to 32 s (16 atoms, 196 k-points, spin-polarised, light settings) on 4 vCPUs (AMD EPYC), summing to 2.8 min.", "Our DFT code, r²SCAN single point (16 atoms, 972 k-points, spin-polarised): 38 s on 16 vCPUs (AMD EPYC).", "Our DFT code, r²SCAN relaxation (4 atoms, 640 k-points, spin-polarised, 5 steps): 14 s on 4 vCPUs (AMD EPYC).", "Our DFT code, r²SCAN relaxation, 2 runs (4 atoms, spin-polarised, 4 steps): 11 s (3,744 k-points) and 17 s (3,888 k-points) on 16 vCPUs (AMD EPYC).", "Our DFT code, r²SCAN single point with band energies (4 atoms, 3,888 k-points, bands at 344 k-points, spin-polarised): 9 s on 16 vCPUs (AMD EPYC).", "Our DFT code, r²SCAN single point with density of states (4 atoms, 2,662 k-points, spin-polarised): 42 s on 4 vCPUs (AMD EPYC).", "Our DFT code, r²SCAN+SOC single point with density of states (4 atoms, 2,662 k-points): 23 s on 16 vCPUs (AMD EPYC).", "Together these used 42 vCPU-minutes."]}}